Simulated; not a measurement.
{"formula": "LiAgCu2O2", "space_group": "Ibam", "property": "band gap", "method": {"name": "HSE06, without phonons or spin–orbit coupling, but for the values that name the coupling", "program": "dft", "known_error": "In our tests on 80 compounds of Cu or Ag, HSE06 missed the measured gap by 0.35 eV on average, and was usually too narrow."}, "notes": ["HSE06's band edges were sought on its k-mesh, at points where the ground state's bands lie at or near their edges, and where its own levels pointed to a narrower gap. So a place that symmetry doesn't fix is usually taken from those bands, and is only rough.", "Coordinates of k are in the reciprocal axes of the conventional cell.", "The remaining notes are on the crystal's structure and ground state.", "r²SCAN binds monovalent Cu in oxides too weakly against divalent Cu and the metal, by about 0.1 eV for each Cu atom in our test against measurement. So it makes Cu₂O unstable against CuO and Cu, though the real one is stable."], "values": {"band_gap_eV": 2.14, "gap_type": "indirect", "valence_top_at": "zone-boundary point k = (0, 1, 0)", "conduction_bottom_at": "near k = (0, 0.25, 0)", "least_direct_gap_eV": 2.22, "least_direct_gap_at": "near k = (0, 0.25, 0)", "band_gap_with_spin_orbit_eV": 2.14}, "structure": {"cell": {"a": 6.04, "b": 8.94, "c": 5.358}, "sites": [["Li", "4a", 0, 0, 0.25], ["Ag", "4d", 0.5, 0, 0], ["Cu", "8e", 0.25, 0.25, 0.25], ["O", "8j", 0.1759, 0.1168, 0]], "relaxed_in": "r²SCAN", "starting_structure": "a calculated one from the Open Quantum Materials Database"}, "ground_state": {"method": "r²SCAN", "program": "dft", "energy_above_hull_meV_per_atom": 78, "band_gap_eV": 1.19, "magnetic_order": "none"}, "notes_on_the_results": {"notes": ["Spin–orbit coupling doesn't change the gap in r²SCAN on this structure, and so is taken not to change HSE06's."]}, "run_times": {"this_property": ["HSE06 single point with band energies (12 atoms, 5×5×5 k-mesh, bands at 3 k-points): 40 s on 16 vCPUs (Intel Xeon).", "r²SCAN+SOC single point with band energies (12 atoms, 72 k-points, with a search for the band edges over many further k-points): 13 s on 16 vCPUs (Intel Xeon).", "Together these used 14 vCPU-minutes.", "Of these, the runs added for a study of the band edges with spin–orbit coupling (methods run: r²SCAN+SOC) used 3.5 vCPU-minutes.", "A calculation may also rest on runs that weren't added for it."]}}